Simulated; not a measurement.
{"formula": "Al2SiTe", "space_group": "I-42d", "property": "self-trapping of a carrier as a small polaron", "of": {"carrier": "hole"}, "method": {"name": "r²SCAN+rVV10 supercell at one k-point, searched from several distortions in PBEsol, with the carrier's self-interaction avoided by taking its energy from an orbital of the distorted, neutral cell and its forces from a run with a twentieth of it", "program": "VASP 6.6.1, with our DFT code for the permittivities", "known_error": "In 34 cases in oxides and halides, of which only three were free holes, it agreed with measurement on whether a carrier traps itself."}, "notes": ["A starting distortion around a single atom was calculated for Si, Te and Al.", "The values leave out spin–orbit coupling.", "The remaining notes are on the crystal's structure and ground state.", "The gap in r²SCAN+rVV10 is typically 20 to 30% too narrow, by our tests.", "With spin–orbit coupling a gap in r²SCAN+rVV10 is usually too narrow, so it needn't be nearer the real one than the gap without."], "structure": {"cell": {"a": 5.941, "c": 11.883}, "sites": [["Al", "8d", 0.2047, 0.25, 0.125], ["Si", "4a", 0, 0, 0], ["Te", "4b", 0, 0, 0.5]], "relaxed_in": "r²SCAN+rVV10", "starting_structure": "a calculated one from the Alexandria database"}, "values": {"trapping_energy_eV": 0.0}, "ground_state": {"method": "r²SCAN+rVV10", "program": "our DFT code", "energy_above_hull_meV_per_atom": 41, "magnetic_order": "none"}, "notes_on_the_results": {"notes": ["The supercell has 48 atoms, and its images lie 11.1 Å apart. In that cell, at one mean-value k-point, away from Γ, VASP relaxed four starting distortions with PBEsol, in which none bound the hole, and then the likeliest of them with r²SCAN+rVV10. In r²SCAN+rVV10, at that k-point, the undistorted cell's highest filled orbital is 47% on Si, 29% on Te and 24% on Al, counting only what lies within spheres about the atoms.", "No self-trapped hole was found. From the likeliest starting structure it spread too far to count as localised in both functionals, even when the forces that it exerts on the atoms were artificially increased. So the trapping energy is given as 0. A large polaron, wider than the cell, isn't ruled out."]}, "run_times": {"this_property": ["Our DFT code, r²SCAN single point, 2 runs (8 atoms): 4 s (75 k-points) and 9 s (200 k-points) on 4 vCPUs.", "Our DFT code, r²SCAN single point with band energies, 3 runs (8 atoms, 75 k-points): from 5 s (bands at 6 k-points) to 8 s (bands at 22 k-points) on 4 vCPUs, summing to 20 s.", "Our DFT code, r²SCAN DFPT Γ-point phonons, permittivity and Born charges with their ground state (8 atoms, 147 k-points, 8×8×8 k-mesh for the density and further k-points of its own for the field's response): 28 s on 16 vCPUs (AMD EPYC)."]}}